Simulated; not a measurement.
{"formula": "Cs2ReBr5Cl", "space_group": "I4mm", "property": "band gap", "method": {"name": "HSE06, without phonons or spin–orbit coupling", "program": "dft", "known_error": "In our one test on a magnet of a 4d or 5d metal HSE06's gap was about 2 eV wider than the measured one, and in 44 magnetic insulators of 3d metals it missed by 0.7 eV on average."}, "notes": ["Whether the gap is direct is judged in the zone of the magnetic cell, which is twice as large as the crystal's primitive cell and folds its bands.", "Excitations within a partly filled d shell can absorb light far below this gap.", "Spin–orbit coupling, which is left out, may change this gap.", "The remaining notes are on the crystal's structure and ground state.", "The magnetic orders were compared without spin–orbit coupling, which is strong on Re, and can change which is lowest.", "r²SCAN+rVV10 can choose the wrong magnetic order, or give one to a crystal that really has none."], "structure": {"cell": {"a": 7.463, "c": 10.616}, "sites": [["Cs", "4b", 0, 0.5, 0], ["Re", "2a", 0, 0, 0.2508], ["Br", "2a", 0, 0, 0.0131], ["Br", "8c", 0.2392, 0.2392, 0.2503], ["Cl", "2a", 0, 0, 0.474]], "relaxed_in": "r²SCAN+rVV10", "starting_structure": "a calculated one from the Alexandria database"}, "values": {"band_gap_eV": 2.8, "gap_type": "indirect", "least_direct_gap_eV": 2.91, "band_gap_with_spin_orbit_eV": null}, "ground_state": {"method": "r²SCAN+rVV10", "program": "dft", "energy_above_hull_meV_per_atom": 3, "band_gap_eV": 1.79, "band_gap_with_spin_orbit_eV": 1.59, "magnetic_order": "antiferromagnetic"}, "notes_on_the_results": {"notes": ["HSE06 with spin–orbit coupling isn't set up here for magnets. The change that the coupling makes in r²SCAN+rVV10 would leave a gap of 2.61 eV, but what it does to this partly filled shell there needn't hold in HSE06."]}, "run_times": {"this_property": ["HSE06 single point with band energies (18 atoms, 16 k-points, bands at 5 k-points, spin-polarised): 65 s on 16 vCPUs (Intel Xeon)."]}}